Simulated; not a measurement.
{"step": "Cu(P(CH3)3)(Cp)* → Cu(cyclo[CCHCHCHCH])(P(CH3)3)* + H*", "abbreviations": {"Cp": "cyclopentadienyl, C5H5"}, "face": "η₂-CuAl(001)", "about": "Part of a network of reactions for the thermal atomic layer deposition of CuAl on itself. The slab was cut from the crystal at rev-vdW-DF2's lattice (a = 12.064, b = 4.085, c = 6.914 Å), and is 11.3 Å thick, with its lowest 70% of atoms held and Al and Cu outermost. That cell is monoclinic, with β = 124.9°. In rev-vdW-DF2 it had the lowest surface energy of 43 endings of 6 low-index faces that aren't polar, each in its smallest cell, at chemical potentials midway between those of the film's equilibria with its two neighbouring solids. In rev-vdW-DF2's tests of this slab with Cl, CO and an adatom, a finer k-mesh than the energies' moved an energy of adsorption by up to 0.02 eV (1.6%), a wider cell (where the site was the same) by 0.01 eV (1.1%), and more held layers by 0.05 eV (3.6%), where the percentages are of those energies' mean size. The film is taken to be this form of the crystal, though it may grow in another, or be amorphous.", "method": "Plane-wave PAW DFT in our DFT code. rev-vdW-DF2 made the structures and vibrations, from starts that learned potentials proposed, and r²SCAN+rVV10, optB88-vdW and RPBE are single points on those structures. optB88-vdW is close kin to rev-vdW-DF2, so their agreement shows little, and RPBE has no dispersion, so it binds large fragments too weakly. A star marks what is adsorbed. Each fragment is alone in its cell on a clean face, where a film that grows is crowded and rough. Energies are electronic, with no zero-point energy unless they say so. The slab is Al72Cu66, with its lowest 96 atoms held, in a cell of 1.48 nm² by 30 Å, with a dipole correction. Its k-mesh is 2×2 shifted for structures and 3×3 shifted for energies, which are extrapolated from a Gaussian smearing of 0.2 eV. Each energy had a search for lower electronic states. rev-vdW-DF2's also tested for a magnet, and the other methods have spin only where it found one. Wavenumbers are with the slab held still, so by the reduced mass the stretch of a bond to one of its atoms is too low, by up to about half where that atom is much the lighter. Reactants and products are each at their lowest found, and apart, from runs that aren't among those timed here. For a metal complex that any cycle doses, a whole silane, H2, O2, O3 and N2O, that is only among the forms in which it lands from the gas. Free molecules and solids were relaxed in rev-vdW-DF2 too, in cells and meshes of their own, and each method has one cutoff for them and the slab. Atoms count as bonded within 1.22 times the sum of their covalent radii plus 0.1 Å, and hollows of different stacking aren't told apart.", "search": "The learned potential PET-MAD began 18 scans and 40 guesses with the bonds half made, and refined the lowest, which it also tried at 24 other places. Another learned potential climbed from 32 copies of the lowest tops. DFT tried 3 of the lowest paths, and a lower one may exist. Moves between sites and conformers are taken to be faster than the step. One calculator jumped between all these structures, which is the likely cause of any warning on its trajectory's energy.", "known_errors": ["Against 15 barriers of small molecules on Ru, Rh, Ir and NiAl, derived from measurements (three are those of functionals that match molecular beams, one of them RPBE), the mean absolute error was 0.41 eV (46% of the mean size) in rev-vdW-DF2, 0.50 (55%) in r²SCAN+rVV10, 0.35 (39%) in optB88-vdW and 0.16 (18%) in RPBE. On average rev-vdW-DF2 put the 7 from the gas 0.56 eV (77%) too low, the 5 splittings on the surface 0.29 eV (31%) too low and the 3 recombinations 0.28 eV (22%) too high. In rev-vdW-DF2, 29 differences between them of over 0.2 eV (0.87 on average) were 58% off, and 86% had the right sign. So rev-vdW-DF2 missed our pass mark (0.2 eV and 25%, with differences under 50% off and 85% right in sign). RPBE met it. Trends between faces are barely tested. No measured case had a halogen, a precursor or a large ligand, or was on Mo or a silicide.", "In all 26 whole reactions that were checked against tabulated enthalpies (of metal halides, carbonyls and RuO₄), all four methods put the way from the gaseous precursor to the film too far uphill, by a mean 1.6 to 1.9 eV a molecule (47% to 57% of the mean size). Their spread doesn't show this error, and how it's shared among the steps is unknown.", "A random 162 steps were searched again on PET-MAD alone, about three times as hard and from another seed. In rev-vdW-DF2 its top was over 0.1 eV lower (about 14% of a typical barrier) in 24, and that much higher in 11. Only 10 of the lower ones were converged saddles that lead to the products, and those were at most 0.5 eV lower.", "As a test of the program alone, VASP made r²SCAN+rVV10 single points on the same structures for 1099 steps of smaller fragments without spin. Its barriers differed from our DFT code's by a mean 0.004 eV (0.6% of their mean size), and by at most 0.03."], "outcome": "The top is a saddle that was converged on DFT's forces, with a negative curvature along its mode. DFT relaxations from its two sides gave the structures before and after it. Those could stop at 0.05 eV/Å, so either may be a shelf and no true minimum.", "top_above_the_reactants_eV": {"rev-vdW-DF2": 1.1, "r²SCAN+rVV10": 1.16, "optB88-vdW": 1.12, "RPBE": 1.03, "range": "0.13 eV, 12% of their mean size (0.06 eV without RPBE)"}, "top_above_the_free_molecule_eV": {"rev-vdW-DF2": -0.82, "r²SCAN+rVV10": -0.88, "optB88-vdW": -0.94, "RPBE": 0.66, "range": "1.60 eV, 194% of their mean size (0.12 eV without RPBE)", "signs": "differ, but only by RPBE's"}, "reaction_energy_eV": {"rev-vdW-DF2": -0.45, "r²SCAN+rVV10": -0.4, "optB88-vdW": -0.54, "RPBE": -0.41, "range": "0.14 eV, 31% of their mean size (0.14 eV without RPBE)", "signs": "agree"}, "rates": {"about": "By transition-state theory, at kT/h over the highest in free energy of the top and the two sides, with no tunnelling, diffusion or count of equivalent paths. Where two fragments meet, a constant is per site, and is to be multiplied by both coverages. The adsorbate's atoms vibrate harmonically on a rigid slab, with imaginary modes and those under 50 cm⁻¹ raised to that, which understates the entropy of what is loosely bound.", "°C": [200, 300, 400], "forward": {"rev-vdW-DF2_zero_point_change_to_the_top_eV": -0.19, "rev-vdW-DF2_prefactor_over_the_top_at_300_°C_per_s": "9.9e+12", "log10_rate_constant_per_s": {"rev-vdW-DF2": [3.3, 5.0, 6.3], "r²SCAN+rVV10": [2.7, 4.5, 5.9], "optB88-vdW": [3.0, 4.8, 6.1], "RPBE": [4.0, 5.6, 6.8], "range": [1.3, 1.1, 0.9], "range_without_RPBE": [0.6, 0.5, 0.4]}}, "backward": {"rev-vdW-DF2_zero_point_change_to_the_top_eV": -0.06, "rev-vdW-DF2_prefactor_over_the_top_at_300_°C_per_s": "1.5e+13", "log10_rate_constant_per_s": {"rev-vdW-DF2": [-2.8, 0.0, 2.0], "r²SCAN+rVV10": [-2.8, 0.0, 2.0], "optB88-vdW": [-4.0, -1.0, 1.2], "RPBE": [-1.7, 1.0, 2.8], "range": [2.3, 2.0, 1.6], "range_without_RPBE": [1.2, 1.0, 0.8]}}, "from_the_gas": {"about": "Of an ideal gas that is trapped at every collision, and then either leaves or takes this step, on 15 sites a nm².", "collisions_per_site_and_s_at_10_Pa": [5600.0, 5100.0, 4700.0], "log10_chance_per_collision": {"rev-vdW-DF2": [0.0, 0.0, 0.0], "r²SCAN+rVV10": [0.0, 0.0, 0.0], "optB88-vdW": [0.0, 0.0, 0.0], "RPBE": [-11.0, -9.9, -9.0], "range": [11.0, 9.9, 9.0], "range_without_RPBE": [0.0, 0.0, 0.0]}}}, "in_rev-vdW-DF2": {"apart": {"Cu(P(CH3)3)(Cp)*": "Cu to 3 Al and 2 Cu; C to 1 Al", "Cu(cyclo[CCHCHCHCH])(P(CH3)3)*": "Cu to 3 Al and 2 Cu; C to 1 Al (×2)", "H*": "H to 1 Al"}, "along_the_path": {"before": {"eV_against_the_top_on_the_structures_mesh": -0.7, "parting_C23–H24_Å": 1.13, "bonded": "Cu to 3 Al and 2 Cu; C to 1 Al; H to 1 Al"}, "top": {"eV_against_the_top_on_the_structures_mesh": 0.0, "parting_C23–H24_Å": 1.63, "bonded": "Cu to 3 Al and 2 Cu; C to 1 Al; H to 1 Al and 1 Cu"}, "after": {"eV_against_the_top_on_the_structures_mesh": -1.1, "parting_C23–H24_Å": 3.6, "bonded": "Cu to 3 Al and 2 Cu; C to 1 Al (×2); H to 1 Al and 1 Cu"}}, "at_the_top": {"bonds_to_the_slab_Å": {"Cu1–Al(s)": [2.47, 2.56, 2.74], "Cu1–Cu(s)": [2.61, 2.62], "C23–Al(s)": [2.06], "H24–Al(s)": [1.81], "H24–Cu(s)": [1.83]}, "own_bonds_Å": {"Cu1–P6": 2.24, "C2–P6": 1.83, "P6–C7": 1.83, "P6–C11": 1.83, "C15–C17": 1.39, "C17–C19": 1.43, "C19–C21": 1.38, "Cu1–C23": 2.17, "C15–C23": 1.45, "C21–C23": 1.47}, "bader_charge_e": -1.06, "bader_charges_e": {"Cu1": -0.18, "C2": -0.55, "P6": 1.56, "C7": -0.53, "C11": -0.55, "C15": -0.08, "C17": -0.07, "C19": -0.06, "C21": -0.07, "C23": -0.66}, "work_function_eV": {"clean": 4.1, "with_it": 3.67}, "d_band_centre_of_the_bonded_atoms_when_clean_eV": -3.53, "largest_move_of_a_slab_atom_Å": 0.22, "wavenumbers_cm-1": "1067i 37 48 50 56 81 90 115 121 130 153 166 190 192 206 219 222 225 239 249 255 334 554 586 635 649 698 709 714 716 777 811 825 829 830 840 866 936 938 941 978 1026 1047 1103 1125 1207 1262 1264 1267 1287 1338 1381 1389 1402 1403 1407 1410 1425 1462 2918 2938 2941 3000 3009 3019 3022 3036 3041 3062 3090 3102 3118", "structure_Å": "Cu1 0.00 0.00 1.40; C2 -2.16 2.32 3.06; H3 -2.48 2.64 4.06; H4 -1.68 3.17 2.54; H5 -3.04 2.01 2.48; P6 -0.99 0.92 3.19; C7 0.28 1.57 4.33; H8 0.97 0.76 4.60; H9 0.85 2.37 3.82; H10 -0.19 1.98 5.24; C11 -1.93 -0.27 4.22; H12 -2.80 -0.62 3.64; H13 -2.27 0.22 5.14; H14 -1.30 -1.13 4.45; C15 -0.01 -2.82 2.69; H16 -0.88 -3.23 2.19; C17 0.37 -3.06 4.01; H18 -0.12 -3.75 4.70; C19 1.50 -2.23 4.32; H20 2.03 -2.21 5.27; C21 1.82 -1.49 3.19; H22 2.67 -0.82 3.07; C23 0.89 -1.84 2.11; H24 2.11 -2.64 1.36; Cu(s) -0.07 0.04 -1.23; Al(s) -2.26 -0.70 0.01; Cu(s) 2.04 0.75 -0.06; Al(s) 0.01 2.19 0.08; Al(s) 1.26 -1.67 0.09; Cu(s) 3.29 -3.11 0.05"}}, "notes": ["Whatever has over nine atoms other than H is in a wider cell than the rest. Each energy is taken against its own cell's clean slab."], "run_times": ["a search for a fragment's poses with the learned potential PET-MAD (162 atoms): 1,763 s on 16 vCPUs (Intel Xeon).", "a search for a step's saddles with the learned potential PET-MAD (162 atoms): 2,112 s on 16 vCPUs (Intel Xeon).", "rev-vdW-DF2 search for a saddle and its ends in our DFT code, with the learned potential PET-MAD choosing the steps (162 atoms): 3,257 s on 16 vCPUs (Intel Xeon).", "rev-vdW-DF2 relaxation of a slab in our DFT code (138 atoms): 83 s on 16 vCPUs (AMD EPYC).", "rev-vdW-DF2 single point on a slab in our DFT code, with a search for lower electronic states, 3 runs (138 to 162 atoms): 58 to 892 s each on 16 vCPUs (AMD EPYC, Intel Xeon).", "r²SCAN+rVV10 single point on a slab in our DFT code, with a search for lower electronic states, 2 runs (138 to 162 atoms): 311 to 1,396 s each on 16 vCPUs (AMD EPYC, Intel Xeon).", "optB88-vdW single point on a slab in our DFT code, with a search for lower electronic states, 2 runs (138 to 162 atoms): 101 to 238 s each on 16 vCPUs (AMD EPYC, Intel Xeon).", "RPBE single point on a slab in our DFT code, with a search for lower electronic states, 2 runs (138 to 162 atoms): 97 to 166 s each on 16 vCPUs (AMD EPYC, Intel Xeon).", "searches for saddles and their ends with a learned potential, and not DFT (162 atoms): 26 s on one shared H100.", "rev-vdW-DF2 force constants of an adsorbate by finite differences in our DFT code, 4 runs (162 atoms): 1,328 to 1,538 s each on 16 vCPUs (AMD EPYC)."]}